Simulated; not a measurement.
{"reaction": "ZnCp2 + H2O → ZnCp(OH) + CpH", "what": "Exchange of Cp in bis(cyclopentadienyl)zinc with H2O, in the gas", "ligands": {"Cp": "cyclopentadienyl", "OH": "hydroxo"}, "about": "Each species is calculated as one uncharged molecule in vacuum, in its lowest form found, whatever its form in a real solid, liquid or vapour. Molecules are chosen to fill series, and some have never been made.", "series": ["Exchange of Cp in MCp2 with H2O, in the gas", "Exchange of X in ZnX2 with H2O, in the gas"], "method": {"program": "The DFT code, in Gaussian basis sets, with all electrons and scalar relativity (X2C).", "structures": "Shapes, conformers and spins were searched with the learned potential OrbMol-v2. The lowest few of each spin were then relaxed in PBE0-D3(BJ), which also gave the harmonic vibrations. That used x2c-TZVPPall on C and H, and the energies' basis on other atoms.", "energies": "Single points on those structures, each with a search for lower electronic states, in x2c-TZVPPall (quadruple zeta from K on) with added diffuse functions, and with no counterpoise correction. Open shells are unrestricted, and so is a singlet where that lowers it. Each species has the spin that is lowest in ωB97M-V, which is the main method. ωB97M(2) is a double hybrid.", "CCSD(T)": "On restricted Hartree–Fock orbitals, in x2c-TZVPPall, plus MP2's change on going to x2c-QZVPPall with added diffuse functions. Hf to Hg instead have cc-pwCVTZ-PP and cc-pwCVQZ-PP, with core potentials. The valence is correlated, with any shells just under it, and the rest is frozen. It isn't extrapolated to a complete basis.", "thermal_terms": "An ideal gas at 1 bar, of rigid rotors with PBE0-D3(BJ)'s unscaled harmonic vibrations. The entropy of modes under about 100 cm⁻¹ is damped by Grimme's formula. Only one conformer counts, so entropies and free energies of floppy molecules are rough. All the methods share these terms, and the spin–orbit shift.", "charges_and_bond_orders": "Intrinsic charges and spin populations come from the DFT code's own form of intrinsic atomic orbitals, and bond orders are Wiberg–Mayer indices in similar orbitals.", "spin_orbit_coupling": "Only degenerate radicals' first-order lowering is counted, from their PBE0 orbitals, or for a free atom from the DFT code's built-in PBE atom."}, "check_against_measurements": "This reaction counts as unchecked, as the check had too few cases like it. On 30 measured exchange enthalpies (nearly all the mean, per ligand, of replacing all of a centre's halides, methyls or hydrides with HF or water), ωB97M-V is off by a mean of 5 kJ/mol (11%), and passes the marks that were set beforehand.", "check_of_the_search": "Of 139 random reactions that were searched again, with 2.5 times the effort and other random starts, 0 of 263 species and 2 of 32 saddles came out over 4 kJ/mol lower. The largest fall in a barrier was 41 kJ/mol (13%). The reaction enthalpies moved by a mean of 0.1 kJ/mol (0.04%). That leaves out 1 whose repeat hadn't ended.", "products_less_reactants": {"enthalpy_at_298_K_kJ_per_mol": {"ωB97M-V": 11.4, "PBE0-D3(BJ)": 19.0, "r²SCAN-D4": 15.9, "ωB97M(2)": 13.5, "CCSD(T)": 15.9}, "agreement": "The 5 values agree on its sign. They span 8 kJ/mol, or 67% of ωB97M-V's.", "its_parts_kJ_per_mol": {"ωB97M-V electronic energy": 12.1, "spin–orbit shift": 0.0, "PBE0-D3(BJ) zero-point energy": 2.6, "heating to 298 K": -3.3}, "PBE0-D3(BJ)_entropy_at_298_K_J_per_mol_K": 26, "ωB97M-V_Gibbs_energy_at_1_bar_kJ_per_mol": {"298 K": 4, "500 K": -2, "700 K": -8}, "D3(BJ)_dispersion's_part_of_PBE0's_value_kJ_per_mol": 8.8}, "barrier": {"path": "One step, in the reactant's spin, in which one molecule of the co-reactant binds to the centre, and passes a hydrogen to the leaving ligand's donor atom. No other mechanism was searched, and one may be faster. Any complex of the two reactants isn't calculated here. Where a Lewis acid meets a base such as NH3 or H2O, the barrier from their complex can be higher by 100 kJ/mol or more.", "search": "It's the lowest found in 24 tries with the learned potential OrbMol-v2, refined in PBE0-D3(BJ). Only the potential's own saddle, which lies close by, was followed downhill to both sides.", "check_against_measurements": "This kind of step is unchecked, as the check had no such case. A check on 9 measured activation energies (of β-hydride elimination from alkyls of B, Al and Ga, and of the decay of SiH4, Si2H6 and GeH4) missed its marks, as only 5 gave a saddle in PBE0. With ωB97M-V added for such saddles, 9 of the same cases give one, and ωB97M-V is off by a mean of 10 kJ/mol (6.3%), and most on Si2H6, whose saddle lies under its products. Its changes between like molecules are 83% off, and too few are clear for a verdict.", "from_the_separate_reactants_to_the_saddle_without_tunnelling": {"enthalpy_at_298_K_kJ_per_mol": {"ωB97M-V": 23.6, "PBE0-D3(BJ)": 10.6, "r²SCAN-D4": -3.2, "ωB97M(2)": 26.5, "CCSD(T)": 35.8}, "agreement": "The 5 values leave its sign open, as at least one is within 4 kJ/mol of zero. They span 39 kJ/mol, or 165% of ωB97M-V's.", "its_parts_kJ_per_mol": {"ωB97M-V electronic energy": 32.5, "spin–orbit shift": 0.0, "PBE0-D3(BJ) zero-point energy": -2.7, "heating to 298 K": -6.2}, "PBE0-D3(BJ)_entropy_at_298_K_J_per_mol_K": -166, "ωB97M-V_Gibbs_energy_at_1_bar_kJ_per_mol": {"298 K": 73, "500 K": 106, "700 K": 139}, "D3(BJ)_dispersion's_part_of_PBE0's_value_kJ_per_mol": -13.1}, "saddle_in_PBE0-D3(BJ)": {"imaginary_wavenumber_cm⁻¹": 830, "breaking": [{"bond": "O–H", "length_Å": 1.39, "order": 0.3}, {"bond": "Zn–C", "length_Å": 3.057, "order": 0.0}], "forming": [{"bond": "C–H", "length_Å": 1.288, "order": 0.5}, {"bond": "Zn–O", "length_Å": 1.898, "order": 0.31}], "moving_hydrogen's_intrinsic_charge_e": 0.3, "centre's_intrinsic_charge_e": 1.47, "atoms_Å": "Zn 0.000 0.000 0.000; C 1.830 -0.874 -0.520; C 0.887 -1.238 -1.568; C 0.450 -2.542 -1.295; C 1.095 -2.998 -0.135; C 1.931 -1.993 0.343; H 2.537 -0.056 -0.582; H 0.720 -0.680 -2.479; H -0.270 -3.094 -1.882; H 0.938 -3.959 0.333; H 2.554 -2.043 1.225; C -2.404 0.923 1.647; C -2.303 -0.335 0.945; C -1.257 -1.061 1.502; C -0.764 -0.329 2.646; C -1.487 0.823 2.767; H -3.318 1.505 1.670; H -2.907 -0.635 0.101; H -0.946 -2.056 1.208; H 0.056 -0.647 3.274; H -1.332 1.596 3.506; O -0.607 1.797 -0.075; H -1.614 1.559 0.853; H 0.020 2.468 0.197"}}, "rates": {"method": "Transition-state theory for this one path, with no tunnelling or recrossing, for a free precursor molecule in 100 Pa of the co-reactant. It's capped where the step or its reverse would outrun the collisions of hard spheres 5 Å across. Where the two bind by over about 90 kJ/mol, most of the precursor can be held as their complex, and reacts more slowly than this. It's the forward rate alone, in the high-pressure limit, so a small molecule at a reactor's pressure can be far slower, and a surface far faster. The rates aren't checked against measurements, and an error of 10 kJ/mol changes one 8-fold at 300 °C. The methods share their entropies, whose error can be tenfold too, and isn't in the spread.", "200 °C": {"log10_of_the_rate_per_s": {"ωB97M-V": -1.3, "PBE0-D3(BJ)": 0.2, "r²SCAN-D4": 1.7, "ωB97M(2)": -1.6, "CCSD(T)": -2.6}, "spread_across_methods_in_powers_of_ten": 4.3, "in_ωB97M-V": {"set_by": "the saddle", "ΔH_kJ_per_mol": 24, "log10_of_the_prefactor_of_exp(−ΔH/RT)_per_s": 1.3}}, "300 °C": {"log10_of_the_rate_per_s": {"ωB97M-V": -0.7, "PBE0-D3(BJ)": 0.5, "r²SCAN-D4": 1.7, "ωB97M(2)": -1.0, "CCSD(T)": -1.8}, "spread_across_methods_in_powers_of_ten": 3.6, "in_ωB97M-V": {"set_by": "the saddle", "ΔH_kJ_per_mol": 24, "log10_of_the_prefactor_of_exp(−ΔH/RT)_per_s": 1.5}}, "400 °C": {"log10_of_the_rate_per_s": {"ωB97M-V": -0.3, "PBE0-D3(BJ)": 0.7, "r²SCAN-D4": 1.8, "ωB97M(2)": -0.5, "CCSD(T)": -1.2}, "spread_across_methods_in_powers_of_ten": 3.0, "in_ωB97M-V": {"set_by": "the saddle", "ΔH_kJ_per_mol": 25, "log10_of_the_prefactor_of_exp(−ΔH/RT)_per_s": 1.6}}}, "species": [{"species": "ZnCp2", "name": "bis(cyclopentadienyl)zinc", "formula": "C10H10Zn", "spin": "singlet", "starts_relaxed": {"by the learned potential": 32, "by DFT, until clearly higher": 2}, "in_PBE0-D3(BJ)": {"bonds_to_the_centre": [{"ligand": "Cp", "count": 1, "binds": "by 1 of its 5 possible donor atoms", "distances_Å": {"Zn–C": [1.977, 2.613, 2.615, 3.292, 3.293]}, "sum_of_those_bonds'_orders": 0.68, "relaxed_force_constant_N_per_m": 182, "ligand's_intrinsic_charge_e": -0.61}, {"ligand": "Cp", "count": 1, "binds": "by 5 of its 5 possible donor atoms", "distances_Å": {"Zn–C": [2.202, 2.23, 2.235, 2.275, 2.278]}, "sum_of_those_bonds'_orders": 0.45, "ligand's_intrinsic_charge_e": -0.85}], "angles_degrees": {"Cp–Zn–Cp": [178]}, "centre's_charge_e": {"intrinsic": 1.47, "Bader": 0.96}, "dipole_moment_D": 1.67, "highest_filled_level_eV": -5.94, "orbital_gap_eV": 5.37, "zero_point_energy_kJ_per_mol": 435.8, "entropy_at_298_K_J_per_mol_K": 433, "strongest_harmonic_infrared_bands_[cm⁻¹,km/mol]": [[412, 36], [764, 151], [810, 195], [857, 84], [1031, 41]], "atoms_Å": "Zn 0.000 0.000 0.000; C 1.562 -0.189 -1.198; C 0.882 -0.847 -2.311; C 1.084 -2.197 -2.200; C 1.918 -2.452 -1.070; C 2.239 -1.262 -0.474; H 2.009 0.796 -1.306; H 0.325 -0.335 -3.082; H 0.664 -2.953 -2.849; H 2.228 -3.431 -0.731; H 2.882 -1.117 0.383; C -1.789 1.276 0.587; C -2.217 -0.027 0.232; C -1.628 -0.946 1.142; C -0.840 -0.203 2.061; C -0.939 1.167 1.716; H -2.066 2.191 0.087; H -2.876 -0.281 -0.584; H -1.765 -2.016 1.142; H -0.268 -0.613 2.879; H -0.453 1.985 2.225"}}, {"species": "H2O", "name": "water", "formula": "H2O", "smiles": "O", "spin": "singlet"}, {"species": "ZnCp(OH)", "name": "(cyclopentadienyl)(hydroxo)zinc", "formula": "C5H6OZn", "spin": "singlet", "starts_relaxed": {"by the learned potential": 32, "by DFT, until clearly higher": 1}, "in_PBE0-D3(BJ)": {"bonds_to_the_centre": [{"ligand": "Cp", "count": 1, "binds": "by 5 of its 5 possible donor atoms", "distances_Å": {"Zn–C": [2.222, 2.23, 2.232, 2.239, 2.24]}, "sum_of_those_bonds'_orders": 0.44, "ligand's_intrinsic_charge_e": -0.85}, {"ligand": "OH", "count": 1, "distances_Å": {"Zn–O": 1.789}, "bond_order": 0.56, "relaxed_force_constant_N_per_m": 334, "ligand's_intrinsic_charge_e": -0.69}], "angles_degrees": {"Cp–Zn–O": [177]}, "centre's_charge_e": {"intrinsic": 1.55, "Bader": 1.14}, "dipole_moment_D": 2.09, "highest_filled_level_eV": -6.83, "orbital_gap_eV": 6.1, "zero_point_energy_kJ_per_mol": 251.4, "entropy_at_298_K_J_per_mol_K": 374, "strongest_harmonic_infrared_bands_[cm⁻¹,km/mol]": [[664, 94], [812, 209], [825, 36], [1030, 46], [3923, 49]], "atoms_Å": "Zn 0.000 0.000 0.000; C -1.345 0.801 -1.602; C -0.034 1.301 -1.823; C 0.328 2.092 -0.703; C -0.756 2.078 0.213; C -1.792 1.283 -0.345; H -1.906 0.173 -2.276; H 0.575 1.121 -2.696; H 1.262 2.616 -0.572; H -0.793 2.594 1.160; H -2.751 1.083 0.107; O 0.687 -1.389 0.894; H 0.857 -2.143 0.330"}}, {"species": "CpH", "name": "cyclopentadiene", "formula": "C5H6", "smiles": "C1=CCC=C1", "spin": "singlet"}], "run_times": ["search over shapes, conformers and spins, with the learned potential OrbMol-v2, 4 runs (3 to 21 atoms): 13 to 121 s each on 4 vCPUs (AMD EPYC, Intel Xeon).", "PBE0-D3(BJ) relaxations and vibrations, in the DFT code, 2 runs (13 to 21 atoms): 133 to 369 s each on 8 vCPUs (AMD EPYC).", "single points in four functionals, with PBE0's charges and bond orders, in the DFT code, 2 runs (13 to 21 atoms): 115 to 215 s each on 8 vCPUs (AMD EPYC).", "PBE0-D3(BJ) relaxations and vibrations, in the DFT code, 2 runs (3 to 11 atoms): 7 to 23 s each on 4 vCPUs (AMD EPYC).", "single points in four functionals, with PBE0's charges and bond orders, in the DFT code, 2 runs (3 to 11 atoms): 13 to 40 s each on 4 vCPUs (AMD EPYC).", "CCSD(T) in a triple-zeta basis, and MP2 in a quadruple-zeta one, in the DFT code, 2 runs (21 to 24 atoms): 32 to 48 s each on one H200.", "CCSD(T) in a triple-zeta basis, and MP2 in a quadruple-zeta one, in the DFT code (3 atoms): 3 s on 4 vCPUs (AMD EPYC).", "CCSD(T) in a triple-zeta basis, and MP2 in a quadruple-zeta one, in the DFT code (13 atoms): 154 s on 16 vCPUs (AMD EPYC).", "CCSD(T) in a triple-zeta basis, and MP2 in a quadruple-zeta one, in the DFT code (11 atoms): 24 s on 8 vCPUs (AMD EPYC).", "search for the saddle point, with the learned potential OrbMol-v2 (24 atoms): 583 s on 4 vCPUs (AMD EPYC).", "PBE0-D3(BJ) saddle search and vibrations, in the DFT code (24 atoms): 236 s on 16 vCPUs (AMD EPYC).", "single points in four functionals, with PBE0's charges and bond orders, in the DFT code (24 atoms): 148 s on 16 vCPUs (AMD EPYC)."]}